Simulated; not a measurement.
{"formula": "Y6Co2Sb", "space_group": "Immm", "property": "magnetic ground state among collinear orders", "method": {"name": "r²SCAN", "program": "dft", "known_error": "On metals of V to Ni other than oxides and halides in our tests, it told rightly whether a magnet has a net moment or is an antiferromagnet in 82 of 96, made strong magnets' net moments 14% too large on average, and gave moments to 13 of 22 that have no magnetic order. Its competing phases and elements may have used any of our builds. Put on one zero, their energies agreed within 0.13 meV per atom in nine of ten, but about one magnetic run in fifty ended in another state."}, "notes": ["The moments are spins alone, and a site's is that within a sphere whose radius is about 0.4 of its atom's shortest bond.", "A label such as Y1 counts that element's sites, in the structure's order.", "The values with spin–orbit coupling rest on a further run, with no atom moved and the spins started along c. All the others leave it out.", "r²SCAN puts the magnetic metals Cr, Fe and Co too low in energy beside many of their compounds, so one that has been made can seem unstable, most of all where that element is among its competing phases.", "Plain r²SCAN's moments in the antiferromagnetic metals that we tested were about right where the measured ones are large, but 1 to 2 μB too high where those are about 2 μB or less. Plain r²SCAN also gives moments, small or large, to many metals that have no magnetic order."], "caution": "Some of these results are doubtful; see the notes after them.", "values": {"magnetic_order": "antiferromagnetic", "kind_of_order_is_decided_in_this_method": true, "net_moment_μB_per_formula_unit": 0.0, "site_moments_μB": {"Y1": [0.09, -0.09], "Y2": [0.04, -0.04], "Y3": [0.1, -0.1, 0.02, -0.02], "Co1": [1.25, -1.25], "Co2": [0.99, -0.99]}, "with_spin_orbit": {"sizes_of_spin_moments_μB": {"Co": {"from": 0.98, "to": 1.25}}}, "without_it_on_the_same_k_points": {"sizes_of_spin_moments_μB": {"Co": {"from": 0.99, "to": 1.25}}}, "list_of_orders": [{"order": "the ground state's order (spins opposed in none of the Co2–Co2 pairs at 2.19 Å, all of the Co1–Co2 pairs at 4.25 Å, half at 5.83 Å and all of the Co1–Co1 pairs at 6.52 Å)", "energy_meV_per_magnetic_atom": -23}, {"order": "spins opposed in none of the Co2–Co2 pairs at 2.19 Å, all of the Co1–Co2 pairs at 4.25 Å, all at 5.83 Å and none of the Co1–Co1 pairs at 6.52 Å", "energy_meV_per_magnetic_atom": -15.7}, {"order": "spins opposed in all of the Co2–Co2 pairs at 2.19 Å, all of the Co1–Co2 pairs at 4.25 Å, half at 5.83 Å and none of the Co1–Co1 pairs at 6.52 Å", "energy_meV_per_magnetic_atom": -11.8}, {"order": "parallel spins on Co1 and Co2", "energy_meV_per_magnetic_atom": 0}]}, "structure": {"cell": {"a": 9.442, "b": 9.729, "c": 10.081}, "sites": [["Y", "8l", 0, 0.2978, 0.2382], ["Y", "8m", 0.18, 0, 0.1735], ["Y", "8n", 0.283, 0.3195, 0], ["Co", "4g", 0, 0.1655, 0], ["Co", "4i", 0, 0, 0.3906], ["Sb", "2b", 0, 0.5, 0.5], ["Sb", "2d", 0.5, 0, 0.5]], "relaxed_in": "r²SCAN", "starting_structure": "a calculated one from the Alexandria database"}, "ground_state": {"method": "r²SCAN", "program": "dft", "energy_above_hull_meV_per_atom": 56}, "notes_on_the_results": {"notes": ["By their coarse meshes of k-points, the list's energies can be several meV off.", "Spins are parallel out to 3.22 Å, and opposed in all of the Co1–Co2 pairs at 4.25 Å and in half at 5.84 Å. The spins form alternating (110) layers, 1.1 to 4.5 Å apart.", "This is the lowest state found from 19 collinear starts. The list's distances and energies, per Co, are from rougher runs with fewer k-points, on the structure relaxed from parallel spins. With the two compared states relaxed and with the full k-points, this state lies 26 meV per Co below the state whose large Co spins are parallel. The list leaves out further states, from −10.5 up."]}}